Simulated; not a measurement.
{"formula": "NaUVO5", "space_group": "C2/c", "property": "effective masses", "method": {"name": "r²SCAN+U without spin–orbit coupling or phonons, as the bare bands' conductivity masses, averaged over each edge's carriers at 300 K", "program": "The DFT code and BoltzTraP2 26.3.1"}, "notes": ["A carrier's mass is the harmonic mean over directions.", "The distance to the next band is the least at one k-point, among the states within 0.1 eV of the edge.", "A density-of-states mass is that of one band with both spins which would hold as many carriers.", "The moments are held in their order, which a real crystal may have lost at 300 K. Another order, even of nearly the same energy, can halve or double a heavy mass.", "These masses can depend strongly on the U, and with the same U two codes differed by a quarter in one of our tests. Real carriers in such a crystal may hop as small polarons, which are left out.", "In reality an actinide's 5f bands are much changed by spin–orbit coupling and by correlation, which are left out, so the figures for any edge that is made of them are only a rough guide.", "Coordinates of k are in the reciprocal axes of the conventional cell.", "The remaining notes are on the crystal's structure and ground state.", "The ground state's moments on uranium are the spins alone, without the orbital moments that spin–orbit coupling brings. The real moments on uranium, and their order, may be quite different, or they may vanish.", "In our tests on oxides, the gap in r²SCAN with a U missed measured ones by 0.5 eV on average, and was about as often too wide as too narrow.", "r²SCAN+U can choose the wrong magnetic order, or give one to a crystal that really has none."], "caution": "Some of these results are doubtful; see the notes after them.", "values": {"electron_mass_mₑ": 5.4, "electron_masses_by_direction_mₑ": {"at 12° from [101]": 3.5, "along b": 5.8, "at 5° from [10−1]": 11}, "electron_density_of_states_mass_mₑ": 3.5, "effective_density_of_conduction_states_at_300_K_per_cm3": 1.7e+20, "conduction_bottom_at": "zone-boundary point k = (0, 1, 0)", "distance_to_the_next_conduction_band_of_its_spin_eV": 0.06, "distance_to_the_conduction_bottom_of_the_other_spin_eV": 0.56, "hole_mass_mₑ": 11, "hole_masses_by_direction_mₑ": {"at 6° from a": 5.8, "at 6° from the normal to the ab plane": 17, "along b": 23}, "hole_density_of_states_mass_mₑ": 11, "effective_density_of_valence_states_at_300_K_per_cm3": 8.8e+20, "valence_top_at": "near k = (0.46, 0, −0.46)", "distance_to_the_next_valence_band_of_its_spin_eV": 0.0, "distance_to_the_valence_top_of_the_other_spin_eV": 2.5}, "structure": {"cell": {"a": 6.991, "b": 9.421, "c": 7.837, "beta": 112.94}, "sites": [["Na", "4e", 0, 0.3335, 0.25], ["U", "4a", 0, 0, 0], ["V", "4e", 0, 0.6785, 0.25], ["O", "4e", 0, 0.0845, 0.25], ["O", "8f", 0.1074, 0.2058, 0.6294], ["O", "8f", 0.1747, 0.4388, 0.9141]], "relaxed_in": "r²SCAN+U (U = 1 eV on uranium and 1 eV on V)", "starting_structure": "a calculated one from the Alexandria database"}, "ground_state": {"method": "r²SCAN+U", "program": "dft", "energy_above_hull_meV_per_atom": 57, "magnetic_order": "ferromagnetic"}, "notes_on_the_results": {"notes": ["HSE06 puts the valence top at Γ, so the holes' masses may differ from these.", "The gap of these bands, 0.74 eV, is well under HSE06's, 2.07, so their edges may be other states than the real ones, or have other shapes."], "on_the_method": {"known_error": "We have no test on magnets or on bands as narrow as its electrons' and holes', whose masses depend strongly on the functional and the U, and whose real carriers often hop as small polarons."}}, "run_times": {"this_property": ["r²SCAN+U single point with band energies, 6 runs (16 atoms, 192 k-points, spin-polarised): from 42 s (bands at 65 k-points) to 4.9 min (bands at 296 k-points) on 16 vCPUs (Intel Xeon), summing to 11 min.", "BoltzTraP2, band interpolation and Boltzmann transport (16 atoms, 6 bands, 393 irreducible k-points): 5 s on 4 vCPUs (AMD EPYC).", "Together these used 3.0 vCPU-hours."]}}